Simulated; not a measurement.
{"material": "amorphous SiO₂/largely crystalline HfO₂ with an oxide layer of 75% Gd and 25% Lu", "family": "dipole layers between amorphous silica and largely crystalline hafnia", "design": {"dopant": "Gd", "codopant": "Lu", "share": 25}, "added_cations_1e14_per_cm2": {"Gd": 5.44, "Lu": 1.81}, "method": "Learned potentials made this structure. NEP89 quenched the two films, and PET-MAD relaxed them, and then, with every mass set to 25 u, melted the middle of the stack at 5000 K, held it at 3200 K for 4.5 ps, cooled it to 1400 K in 9 ps and then to 100 K, and relaxed it. r²SCAN in VASP at 420 eV (PAW, Γ point, dipole correction) then relaxed it for up to 12 steps, towards 0.12 eV/Å. Atoms tagged 0 stayed where the potentials put them, and those tagged 2 moved as one body. A threshold shift is the vacuum step of a blank, which is the same stack with a layer of HfO₂, less this stack's. The learned potential is poor for open 4f shells, so it melted Y in place of Gd, and only the DFT relaxation tells the two apart. There Gd is trivalent, with its 4f electrons held in the core, so their levels are left out of the gap. Our DFT code has no PAW file of Eu, Gd or Yb with 4f in the core, so VASP calculated these cells. The undoped ones are our DFT code's.", "check_against_measurements": "This method missed its check: for six elements, differences between mean shifts were 0.32 V off, where 0.25 was allowed and predicting no change gives 0.44. That supports a large change's direction, and not its size. The other quantities are unchecked. Measured with Gd alone, in other stacks: about −0.35 V from a cap of unknown dose, though +0.11 V without the gate's silicon overlayer (Caraveo-Frescas et al., Applied Physics Letters, 2012). No measured shift was compared for Lu.", "limits": "There is no silicon channel, gate metal or fixed charge, and the layer was put at the interface by hand. The potentials have no explicit long-range electrostatics. PET-MAD's energies favour large dipoles more than r²SCAN's do, so it probably exaggerates differences between layers. The slab's free faces can set its gap. The melt's height is fixed by an assumed volume for each oxide, which the added thickness mostly repeats.", "note": "This is one small glass. Its step scatters from glass to glass by 0.6 to 1.2 V, depending on the layer, so only the mean of many is a prediction. A state's shares are of its weight inside VASP's PAW spheres, and another division would give other shares.", "zero_of_the_shifts": "The blank only adds HfO₂ to HfO₂, which should shift nothing, yet its vacuum step lies 0.26 ± 0.05 V from that of the stack with no layer, for an unknown cause. So the zero of these shifts is unsure by about that much, and those from the blank were mostly more negative than the measured ones.", "threshold_shift_of_all_cells_V": {"mean": -0.464, "standard_error": 0.085, "cells": 128, "mean_from_the_stack_with_no_layer": -0.2}, "r2SCAN": {"vacuum_step_hafnia_less_silica_eV": -2.596, "slab_gap_eV": 3.433, "highest_filled_state_shares": {"Si": 0.0, "O": 0.95, "Hf": 0.0, "Gd": 0.04, "Lu": 0.0}, "lowest_empty_state_shares": {"Si": 0.0, "O": 0.13, "Hf": 0.86, "Gd": 0.0, "Lu": 0.0}, "threshold_shift_V": 0.755, "largest_force_left_eV_per_angstrom": 2.551, "dopants": {"Gd": {"effective_coordination_number": 5.02, "oxygen_bond_angstrom": 2.273, "share_of_its_oxygens_on_Si": 0.55, "share_of_its_oxygens_on_Hf": 0.59}, "Lu": {"effective_coordination_number": 4.75, "oxygen_bond_angstrom": 2.202, "share_of_its_oxygens_on_Si": 0.7, "share_of_its_oxygens_on_Hf": 0.5}}, "Si_O_Si_bridges": 39, "oxygens_on_one_Si": 18, "O_O_bonds": 0}, "structure_from_the_learned_potentials": {"cell_angstrom": [10.5, 10.5, 29.0], "elements": "Si O O O O Si Si O O O Si O Si O O Si Si O Si Si O O O O O O O Si O O Si O O O O O O O Si O Si Si O O Si O Si O O O O Si O O O O Si O O O Si O O Si O O Si O O Si Si Si O O O O Hf O O Hf Hf O O O O O Hf O O O O O Hf O O O Hf O O O O O O Hf O O Hf Hf Hf O O O O O Hf O O Hf Hf Hf O O Hf O O Hf O O O O Hf Hf O O Hf O Hf O Hf Hf O Hf Hf O Gd Gd O O Gd O O O Gd Lu O O O O O Gd Gd Lu O O", "tags": "11111010010010001101010101001101001111001001101010010010000111100101101111211121121112111212112221221111212212122111111222222121212211222212222211111111111111111111", "positions_angstrom": [[8.824, 0.76, 12.182], [10.299, 6.197, 13.825], [8.247, 8.232, 9.977], [9.598, 6.287, 10.827], [9.872, 1.821, 12.824], [1.683, 9.349, 5.755], [9.14, 6.938, 9.453], [3.358, 4.165, 8.351], [4.925, 0.256, 5.513], [8.148, 3.564, 10.642], [9.61, 0.079, 5.94], [5.833, 0.377, 7.98], [0.986, 2.046, 13.073], [0.012, 7.313, 8.632], [5.95, 8.423, 5.183], [5.747, 9.278, 8.249], [6.314, 10.346, 13.155], [4.562, 6.312, 12.12], [7.364, 8.308, 6.027], [7.667, 10.091, 15.693], [2.105, 6.207, 7.598], [3.002, 8.534, 11.658], [8.967, 1.576, 5.761], [1.188, 8.338, 13.809], [4.511, 8.769, 7.304], [5.681, 8.63, 9.733], [7.072, 8.589, 7.611], [4.584, 9.181, 5.71], [7.391, 1.163, 13.023], [10.463, 2.654, 9.877], [1.116, 0.447, 8.06], [6.997, 1.053, 15.944], [8.209, 4.13, 6.452], [3.106, 8.949, 5.032], [0.228, 7.183, 16.46], [6.936, 7.171, 11.979], [4.834, 0.108, 13.605], [6.653, 9.698, 11.726], [8.014, 2.541, 6.684], [8.266, 6.064, 8.352], [1.353, 6.679, 13.742], [0.682, 6.831, 7.227], [0.907, 7.991, 6.148], [1.396, 3.172, 11.978], [6.881, 8.379, 10.832], [1.533, 2.036, 8.045], [8.845, 2.412, 9.784], [8.243, 2.182, 8.255], [1.512, 4.749, 9.836], [2.145, 10.183, 7.067], [6.48, 2.259, 6.276], [1.428, 3.208, 10.355], [10.131, 0.107, 7.497], [10.202, 5.732, 6.571], [8.953, 4.031, 14.224], [7.892, 6.78, 5.858], [8.597, 5.654, 6.802], [3.987, 2.076, 7.085], [8.492, 9.428, 5.62], [2.184, 6.158, 15.076], [3.244, 6.964, 11.494], [3.344, 6.558, 9.91], [8.618, 0.988, 10.597], [5.31, 1.259, 6.717], [0.48, 10.253, 5.061], [2.844, 2.397, 9.949], [3.064, 2.584, 8.283], [1.2, 10.369, 9.546], [6.636, 4.872, 13.065], [2.675, 5.5, 8.918], [5.886, 6.311, 13.008], [1.798, 6.772, 16.543], [0.239, 0.193, 20.444], [7.134, 8.998, 16.762], [1.95, 9.294, 22.154], [7.396, 7.921, 19.92], [7.043, 9.466, 18.742], [9.266, 9.863, 15.608], [8.949, 9.294, 22.153], [3.75, 9.288, 18.089], [1.832, 6.681, 19.828], [3.7, 8.967, 23.967], [0.208, 7.8, 19.289], [8.256, 6.941, 15.244], [8.888, 10.259, 18.387], [1.946, 1.321, 21.953], [1.167, 2.28, 16.478], [0.201, 5.433, 20.337], [7.4, 4.496, 16.303], [5.449, 4.042, 22.153], [8.295, 2.904, 19.161], [8.95, 4.045, 22.156], [5.365, 6.733, 19.793], [4.034, 10.346, 16.281], [3.699, 1.275, 23.907], [0.198, 6.527, 23.917], [3.701, 10.406, 22.436], [7.097, 5.348, 20.235], [7.2, 6.526, 23.912], [1.95, 4.045, 22.151], [3.043, 2.457, 17.123], [7.159, 0.422, 20.258], [5.478, 8.081, 18.236], [5.193, 1.52, 19.92], [0.202, 3.716, 23.966], [5.485, 5.538, 18.116], [5.449, 7.821, 23.543], [0.198, 10.408, 22.437], [4.986, 1.582, 16.58], [7.198, 3.716, 23.968], [0.464, 1.896, 18.577], [0.198, 8.969, 23.966], [8.947, 1.322, 21.956], [3.457, 2.588, 19.862], [7.246, 4.321, 18.34], [5.61, 2.823, 18.291], [2.614, 8.178, 16.749], [9.162, 1.257, 19.711], [9.091, 6.645, 19.804], [8.949, 7.822, 23.543], [8.95, 6.573, 21.959], [3.701, 6.525, 23.915], [5.449, 2.57, 23.542], [5.447, 1.321, 21.956], [0.199, 1.275, 23.909], [1.926, 1.141, 19.794], [7.198, 8.967, 23.967], [1.226, 0.302, 15.974], [5.447, 6.569, 21.959], [3.784, 0.094, 20.31], [8.949, 2.57, 23.542], [1.948, 7.823, 23.546], [8.567, 5.901, 18.046], [3.703, 5.416, 20.248], [0.2, 5.16, 22.444], [5.45, 9.292, 22.151], [3.7, 5.159, 22.441], [7.2, 1.274, 23.913], [9.365, 5.246, 15.721], [7.2, 5.157, 22.441], [1.948, 6.573, 21.962], [1.95, 2.57, 23.539], [7.201, 10.408, 22.439], [3.699, 3.716, 23.966], [1.103, 9.52, 11.41], [8.757, 4.907, 12.167], [1.371, 2.583, 14.52], [5.384, 0.212, 18.365], [2.785, 9.991, 14.48], [9.45, 9.768, 12.427], [2.021, 6.25, 12.347], [5.548, 6.886, 14.471], [6.992, 3.126, 14.436], [9.398, 8.32, 14.1], [2.009, 10.135, 18.51], [7.178, 9.448, 14.252], [3.459, 7.876, 19.653], [2.183, 5.861, 17.877], [0.11, 3.979, 16.61], [3.702, 4.176, 18.346], [0.242, 9.366, 17.338], [6.484, 6.879, 16.295], [5.056, 2.923, 15.258], [1.707, 0.593, 12.831]]}, "structure_after_r2SCAN": {"cell_angstrom": [10.5, 10.5, 29.0], "elements": "Si O O O O Si Si O O O Si O Si O O Si Si O Si Si O O O O O O O Si O O Si O O O O O O O Si O Si Si O O Si O Si O O O O Si O O O O Si O O O Si O O Si O O Si O O Si Si Si O O O O Hf O O Hf Hf O O O O O Hf O O O O O Hf O O O Hf O O O O O O Hf O O Hf Hf Hf O O O O O Hf O O Hf Hf Hf O O Hf O O Hf O O O O Hf Hf O O Hf O Hf O Hf Hf O Hf Hf O Gd Gd O O Gd O O O Gd Lu O O O O O Gd Gd Lu O O", "tags": "11111010010010001101010101001101001111001001101010010010000111100101101111211121121112111212112221221111212212122111111222222121212211222212222211111111111111111111", "positions_angstrom": [[8.925, 0.764, 12.12], [10.387, 6.154, 13.728], [8.205, 8.294, 9.855], [9.526, 6.514, 10.947], [9.928, 1.876, 12.758], [1.683, 9.349, 5.755], [9.118, 6.967, 9.446], [3.358, 4.165, 8.351], [4.925, 0.256, 5.513], [8.152, 3.534, 10.606], [9.61, 0.079, 5.94], [5.833, 0.377, 7.98], [1.046, 2.053, 13.044], [0.012, 7.313, 8.632], [5.95, 8.423, 5.183], [5.747, 9.278, 8.249], [6.405, 10.431, 13.058], [4.671, 5.866, 11.815], [7.364, 8.308, 6.027], [7.738, 10.044, 15.584], [2.105, 6.207, 7.598], [3.387, 8.559, 11.842], [8.967, 1.576, 5.761], [1.191, 8.357, 13.715], [4.511, 8.769, 7.304], [5.606, 8.652, 9.739], [7.072, 8.589, 7.611], [4.584, 9.181, 5.71], [7.516, 1.195, 12.959], [10.453, 2.736, 9.921], [1.116, 0.447, 8.06], [7.026, 0.978, 15.874], [8.209, 4.13, 6.452], [3.106, 8.949, 5.032], [0.248, 7.23, 16.301], [6.868, 7.313, 11.923], [4.935, 0.232, 13.519], [6.739, 9.818, 11.615], [8.014, 2.541, 6.684], [8.266, 6.064, 8.352], [1.42, 6.713, 13.641], [0.682, 6.831, 7.227], [0.907, 7.991, 6.148], [1.435, 3.175, 11.954], [6.88, 8.463, 10.763], [1.533, 2.036, 8.045], [8.847, 2.391, 9.764], [8.243, 2.182, 8.255], [1.549, 4.751, 9.864], [2.145, 10.183, 7.067], [6.48, 2.259, 6.276], [1.472, 3.192, 10.329], [10.131, 0.107, 7.497], [10.202, 5.732, 6.571], [9.051, 3.939, 14.181], [7.892, 6.78, 5.858], [8.597, 5.654, 6.802], [3.987, 2.076, 7.085], [8.492, 9.428, 5.62], [2.254, 6.22, 14.97], [3.421, 6.97, 11.456], [3.2, 6.741, 9.814], [8.693, 0.968, 10.536], [5.31, 1.259, 6.717], [0.48, 10.253, 5.061], [2.873, 2.367, 9.942], [3.064, 2.584, 8.283], [1.249, 10.354, 9.538], [6.927, 4.94, 12.951], [2.675, 5.5, 8.918], [5.964, 6.237, 12.811], [1.818, 6.838, 16.422], [0.19, 0.279, 20.316], [7.229, 8.932, 16.649], [1.886, 9.402, 22.029], [7.382, 7.971, 19.782], [7.019, 9.514, 18.623], [9.334, 9.796, 15.425], [8.885, 9.402, 22.028], [3.73, 9.367, 18.01], [1.794, 6.74, 19.717], [3.637, 9.076, 23.842], [0.162, 7.852, 19.188], [8.274, 6.897, 15.097], [8.835, 10.392, 18.223], [1.882, 1.43, 21.828], [1.151, 2.294, 16.396], [0.154, 5.517, 20.24], [7.392, 4.547, 16.203], [5.386, 4.151, 22.028], [8.247, 2.935, 18.987], [8.886, 4.154, 22.031], [5.3, 6.784, 19.682], [4.148, 10.33, 16.186], [3.635, 1.383, 23.782], [0.135, 6.635, 23.793], [3.637, 10.515, 22.311], [7.034, 5.394, 20.128], [7.136, 6.634, 23.787], [1.887, 4.154, 22.026], [3.054, 2.362, 17.01], [7.133, 0.471, 20.149], [5.442, 8.158, 18.135], [5.166, 1.569, 19.816], [0.138, 3.824, 23.841], [5.436, 5.598, 18.001], [5.385, 7.93, 23.418], [0.135, 10.517, 22.312], [5.068, 1.592, 16.5], [7.134, 3.824, 23.843], [0.45, 1.965, 18.472], [0.135, 9.078, 23.841], [8.883, 1.43, 21.831], [3.419, 2.632, 19.766], [7.193, 4.385, 18.245], [5.589, 2.87, 18.226], [2.59, 8.265, 16.661], [9.121, 1.33, 19.585], [9.044, 6.693, 19.681], [8.885, 7.93, 23.419], [8.887, 6.682, 21.834], [3.637, 6.634, 23.79], [5.385, 2.679, 23.417], [5.383, 1.429, 21.832], [0.135, 1.384, 23.784], [1.897, 1.204, 19.67], [7.134, 9.075, 23.842], [1.277, 0.311, 15.907], [5.383, 6.677, 21.834], [3.74, 0.162, 20.197], [8.886, 2.679, 23.417], [1.885, 7.931, 23.422], [8.514, 5.95, 17.946], [3.65, 5.483, 20.14], [0.136, 5.269, 22.319], [5.387, 9.401, 22.026], [3.637, 5.268, 22.317], [7.136, 1.383, 23.789], [9.375, 5.218, 15.618], [7.136, 5.266, 22.316], [1.884, 6.682, 21.837], [1.886, 2.679, 23.414], [7.137, 10.517, 22.315], [3.636, 3.825, 23.842], [1.355, 9.421, 11.39], [9.19, 4.618, 12.038], [1.423, 2.643, 14.466], [5.367, 0.258, 18.275], [2.881, 9.993, 14.453], [9.564, 9.775, 12.342], [2.086, 6.359, 12.223], [5.51, 6.793, 14.264], [7.079, 3.13, 14.267], [9.391, 8.246, 13.94], [1.989, 10.192, 18.409], [7.217, 9.466, 14.126], [3.411, 7.931, 19.542], [2.188, 5.971, 17.775], [0.224, 4.095, 16.56], [3.633, 4.185, 18.202], [0.203, 9.4, 17.25], [6.465, 6.877, 16.094], [5.212, 3.137, 15.407], [1.707, 0.576, 12.833]]}, "run_times": ["melt and quench of 2 cells with the learned potential PET-MAD, 64 runs (164 atoms): 1,991 to 5,593 s each on 4 vCPUs (AMD EPYC, Intel Xeon).", "r²SCAN relaxation in VASP, 128 runs (164 atoms): 2,190 to 6,919 s each on 16 vCPUs (AMD EPYC, Intel Xeon).", "a step, with no result as it stopped with an error, 8 runs: 3,705 to 4,633 s each on 16 vCPUs (AMD EPYC, Intel Xeon)."]}